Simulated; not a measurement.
{"formula": "TlCrPuO6", "space_group": "P-31c", "property": "relaxed structure and formation energy", "method": {"name": "r²SCAN+U (U = 1 eV on Cr and 1 eV on Pu)", "program": "dft", "known_error": "On 18 oxides and halides of Np and Pu in our tests, each left out of the fit of its elements' energies, it missed measured formation enthalpies by 0.04 eV per atom on average, but, partly against estimated enthalpies, it put some halides 0.05 to 0.27 too low."}, "notes": ["A learned potential took the relaxation's first steps, and DFT finished it. No distortion of lower symmetry was looked for, except any that an order of spins or orbitals brings, so the crystal may be unstable against one.", "The values with spin–orbit coupling rest on a further run, with no atom moved and the spins started along c. All the others leave it out.", "The hull is built from a list of measured and predicted phases of these elements, in the same method. Most of those were relaxed by a learned potential and then loosely by DFT, which in a few left the potential's cell as it was.", "The energies of the metals with a U, and of O₂, F₂ and Cl₂, each have a shift that is fitted to measured formation enthalpies.", "The density takes Pu's mass number as 244.", "The formation energy is relative to hcp Tl, Cr's fitted energy, Pu's fitted energy and O₂'s fitted energy.", "Our list of phases has no other structure of this formula, so none was compared.", "The moments on plutonium are the spins alone, without the orbital moment, which opposes the spin and is usually as large or larger. The real moments on plutonium, and their order, may be quite different, or they may vanish.", "Plutonium has no stable isotope, so this crystal is radioactive.", "The formation energy isn't corrected for spin–orbit coupling.", "In our tests on oxides, the gap in r²SCAN with a U missed measured ones by 0.5 eV on average, and was about as often too wide as too narrow.", "r²SCAN+U can choose the wrong magnetic order, or give one to a crystal that really has none."], "caution": "Some of these results are doubtful; see the notes after them.", "structure": {"cell": {"a": 5.302, "c": 9.435}, "sites": [["Tl", "2b", 0, 0, 0], ["Cr", "2c", "1/3", "2/3", 0.25], ["Pu", "2d", "2/3", "1/3", 0.25], ["O", "12i", 0.0155, 0.363, 0.1361]], "relaxed_in": "r²SCAN+U (U = 1 eV on Cr and 1 eV on Pu)", "before_relaxation": {"source": "a calculated one from the Alexandria database", "space_group": "P-31c", "cell": {"a": 5.371, "c": 9.658}, "sites": [["Tl", "2b", 0, 0, 0], ["Cr", "2c", "1/3", "2/3", 0.25], ["Pu", "2d", "2/3", "1/3", 0.25], ["O", "12i", 0.0071, 0.3599, 0.1376]]}}, "values": {"formation_energy_eV_per_atom": -1.988, "energy_above_hull_meV_per_atom": 176, "band_gap_eV": 0.8, "gap_is_direct": false, "least_direct_gap_eV": 0.84, "density_g_per_cm3": 8.62, "volume_Å3_per_atom": 12.76, "magnetic_order": "ferromagnetic", "kind_of_order_is_decided_in_this_method": false, "net_moment_μB_per_formula_unit": 5.0, "band_gap_with_spin_orbit_eV": 0.71, "dimensions_of_bonding": 3, "is_polar": false, "nearest_neighbours_Å": {"Cr–O": 1.97, "Pu–O": 2.08, "Tl–O": 2.28}, "neighbours": {"Tl": "6 O at 2.28 Å [TlO₆ octahedron]", "Cr": "6 O at 1.97 Å [CrO₆ octahedron, angles 84 to 93°]", "Pu": "6 O at 2.08 Å [PuO₆ octahedron, angles 79 to 96°]", "O": "1 Cr at 1.97 Å, 1 Pu at 2.08 Å and 1 Tl at 2.28 Å"}, "shortest_distances_of_other_pairs_Å": {"Cr–Pu": 3.06, "Tl–Cr": 3.86, "Tl–Pu": 3.86}, "lowest_mixture_of_other_formulas": [{"formula": "TlCrO4", "space_group": "Pnma", "share_of_atoms": 0.667, "formation_energy_eV_per_atom": -1.44, "structure_is_from": "the Materials Project"}, {"formula": "PuO2", "space_group": "Fm-3m", "share_of_atoms": 0.333, "formation_energy_eV_per_atom": -3.613, "structure_is_from": "the Materials Project"}], "energy_above_that_mixture_meV_per_atom": 176}, "notes_on_the_results": {"notes": ["Through its 6 O, Tl shares corners with 6 Cr and 6 Pu. Through its 6 O, Cr shares edges with 3 Pu, and corners with 6 Tl. Through its 6 O, Pu shares edges with 3 Cr, and corners with 6 Tl.", "The magnetic order is undecided, since the lowest states are too close to rank with confidence.", "The gap depends on the order: in r²SCAN+U and on the same k-points, another state, with opposed spins and no net moment, has a gap that is 0.07 eV wider.", "Occupations of the d and f shells' natural orbitals, out of 1 for each spin, with U = 1 eV on Cr and 1 eV on Pu: Cr, majority 0.94 × 2, 0.93, 0.33 × 2 and minority 0.25 × 2, 0.11 × 2, 0.10; Pu, majority 0.99, 0.98, 0.54 × 2, 0.34, 0.21 × 2 and minority 0.26, 0.21 × 2, 0.12 × 2, 0.08, 0.01. These 5f orbitals are found without spin–orbit coupling, which would mix them, so the real states are combinations of them.", "The electrons with a U may settle in several states, and this is the lowest that a search found in this cell.", "The band gap is indirect, from a point near k = (0.62, −0.26, 0.41) to a point near k = (0.34, 0.32, 0.04). Both edges of the gap belong to the majority spin. The least direct gap within one spin lies at a point near k = (0.63, −0.3, 0.11). Here k is in the reciprocal axes of the conventional cell.", "Spin–orbit coupling changes the gap by at most a third, and on average narrows the direct gaps by under a third of the least one, so the bands are taken not to be inverted by it."]}, "run_times": {"relaxation_and_ground_state": ["The learned potential PET-OMat, first guess at the structure, which DFT may not use (18 atoms): 9 s on 4 vCPUs (Intel Xeon).", "r²SCAN+U single point, 14 runs (18 atoms): from 16 s (32 k-points, spin-polarised, light settings) to 69 s (75 k-points, spin-polarised, light settings) on 4 vCPUs (Intel Xeon), summing to 9.4 min.", "r²SCAN+U single point, 15 runs (spin-polarised): from 18 s (36 atoms, 50 k-points, light settings) to 6.7 min (72 atoms, 48 k-points) on 16 vCPUs (Intel Xeon), summing to 20 min.", "r²SCAN+U search for the lowest filling of the orbitals, 2 runs (18 atoms, 12 k-points, spin-polarised, light settings): 24 s to 3.0 min each on 4 vCPUs (Intel Xeon).", "r²SCAN+U relaxation, 3 runs (spin-polarised): from 72 s (18 atoms, 75 k-points, 5 steps) to 67 min (72 atoms, 24 k-points, 18 steps) on 16 vCPUs (Intel Xeon), summing to 69 min.", "r²SCAN+U single point with band energies, 4 runs (18 atoms, spin-polarised): from 18 s (75 k-points, bands at 17 k-points) to 45 s (192 k-points, bands at 74 k-points) on 16 vCPUs (Intel Xeon), summing to 2.3 min.", "r²SCAN+U+SOC single point with band energies, 2 runs (18 atoms, 75 k-points): 2.8 min (bands at 17 k-points) and 8.5 min (with a search for the band edges over many further k-points) on 16 vCPUs (Intel Xeon).", "Together these used 28 vCPU-hours."]}}